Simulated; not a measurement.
{"formula": "BaZrF6", "space_group": "Cmme", "property": "point defect", "of": {"defect": "interstitial H"}, "method": {"name": "r²SCAN supercell at one k-point, searched from several starting structures in PBEsol, relaxed in VASP, given its energies by single points in our DFT code, corrected for its size, and set against HSE06's band edges", "program": "VASP 6.6.1 for the supercells' structures, with our DFT code for their energies, our DFT code for the band edges and the permittivity, and pydefect 0.10.1 for the correction", "known_error": "Hydrogen's levels were 0.07 eV from measured ones on average in eight semiconductors, though in wide gaps it came out deep where a shallow state is also seen; formation energies were 0.5 eV off for Schottky and Frenkel pairs, nearly all in halides, and a like calculation of neutral oxygen vacancies was 0.8 eV off. All those tests but the oxygen vacancies' had VASP's energies for the supercells, and not our DFT code's. The cells weren't relaxed again in our DFT code, which would usually change the energies only slightly."}, "notes": ["Charges from +1 to −3 were calculated, in a supercell of 96 atoms whose images lie 10.9 Å apart. There, at one mean-value k-point, away from Γ, VASP relaxed 17 defect structures with PBEsol, and then, with r²SCAN, the best at each charge that the defect held. A relaxation stops, often at its first step in the second functional, once it is predicted to gain under 4 meV more in the first or 8 meV in the second, and that gain is counted. One that runs out of steps may have up to 50 meV left. The size correction (after Kumagai and Oba) uses a static permittivity of 8.8 to 13.8 by axis.", "Only its likeliest places were calculated, so a lower one may have been missed. Only the nearest neighbours are listed, so longer bonds may be left out. HSE06 often makes so wide a gap too narrow, by a few tenths of an eV or, in the widest, by over 2 eV, so levels may lie further from one edge or both than is given, and one just inside the true gap may be missed. The edges' error also passes into the formation energies of charged states, and of those with a shallow or localised carrier.", "The remaining notes are on the crystal's structure and ground state.", "A real form can lie above another if it is made at high pressure or temperature. DFT can also misrank two forms, as r²SCAN puts rutile above anatase, and hcp Co above bcc.", "The gap of a halide in r²SCAN is typically 25 to 35% too narrow, by our tests."], "structure": {"cell": {"a": 7.626, "b": 11.514, "c": 5.464}, "sites": [["Ba", "4g", 0, 0.25, 0.4377], ["Zr", "4a", 0.25, 0, 0], ["F", "8m", 0, 0.0658, 0.1586], ["F", "16o", 0.1924, 0.1265, 0.7518]], "relaxed_in": "r²SCAN", "starting_structure": "a measured one from the Crystallography Open Database"}, "values": {"host_band_gap_eV": 8.72, "stable_charges": [1, -1], "transition_levels": [{"charges": "+1/-1", "above_valence_band_eV": 6.17, "below_conduction_band_eV": 2.54}], "formation_energy_with_fermi_level_at_valence_band_top_eV": {"+1": -3.65, "0": 3.18, "-1": 8.69}, "formation_energy_with_fermi_level_in_mid_gap_eV": 0.71, "growth_for_these_energies": {"favours_the_defect": "most", "chemical_potentials_from_elements_at_0_K_eV": {"H": -0.71}, "in_equilibrium_with": ["H₂ gas at 1000 K and 1 bar"]}}, "ground_state": {"method": "r²SCAN", "program": "our DFT code", "energy_above_hull_meV_per_atom": 9, "magnetic_order": "none"}, "notes_on_the_results": {"notes": ["Aligned by the mean electrostatic potential, HSE06's valence-band top lies 1.04 eV below r²SCAN's, and its conduction-band bottom 0.49 eV above r²SCAN's, whose gap is 7.18 eV with the supercell's settings. Unless it is said below, a deep level stays put while those edges move, so its depth changes by that edge's shift.", "The formation energies and levels are from single points in our DFT code with r²SCAN, at the same k-point, on the structures that VASP relaxed: the perfect cell's and the defect's at charges of +1, 0 and −1. The elements' energies are our DFT code's too, as the chemical potentials are. The structures, the spins and the orbitals that decide which states count are VASP's. So are r²SCAN's own gap and band edges above.", "The level (+1/−1) takes more than one electron at once (negative U), and there the charge 0 lies 0.66 eV higher.", "At a charge of +1, it has 2 F at 1.11 to 1.17 Å, and 2 F atoms have moved 0.8 to 0.9 Å towards it. At a charge of −1, it has 1 Zr at 1.91 Å, 1 F at 2.27 Å and 1 Ba at 2.72 Å, and one F atom has moved 0.9 Å away from it.", "H₂ is taken as no richer than at 1000 K and 1 bar, and all else is at 0 K. Steam and hydrogen's other gaseous compounds are counted only as solids at 0 K, so in a crystal that hydrogen reduces easily the true formation energy is higher. With the Fermi level less than 3.65 eV above the valence-band top, or less than 0.02 eV below the conduction-band bottom, its energy is below zero, so it would form until it had pushed the Fermi level back.", "The remaining notes are on the crystal's structure and ground state.", "The crystal lies 9 meV per atom above another structure of this formula, a measured one (COD 2106543) in space group P2_1/c."]}, "run_times": {"this_property": ["Our DFT code, r²SCAN single point (16 atoms, 48 k-points): 11 s on 4 vCPUs (AMD EPYC).", "Our DFT code, HSE06 single point with band energies (16 atoms, 36 k-points, bands at 3 k-points): 67 s on 16 vCPUs (AMD EPYC).", "Our DFT code, r²SCAN single point with band energies (16 atoms, 90 k-points, bands at 4 k-points): 16 s on 4 vCPUs (AMD EPYC).", "Our DFT code, r²SCAN DFPT Γ-point phonons, permittivity and Born charges with their ground state (16 atoms, 48 k-points, further k-points of its own for the field's response): 29 s on 16 vCPUs (AMD EPYC).", "pydefect, finite-size charge corrections, 17 runs: 2 to 3 s each on 4 vCPUs, summing to 44 s.", "Our DFT code, r²SCAN single point, 4 runs (1 k-point): from 38 s (96 atoms) to 83 s (97 atoms, spin-polarised) on 4 vCPUs (Intel Xeon), summing to 3.5 min.", "Its runs, timed or not, include those on the perfect crystal, and any on an element, but not those behind its hull of competing phases."]}}